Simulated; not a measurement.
{"material": "amorphous Dy₂O₃ on 4H-SiC", "family": "amorphous insulators on GaN and silicon carbide", "design": {"channel": "4H-SiC", "host": "Dy", "guest": null, "share": 0.3, "nitrogen": 0}, "what": "one periodic stack of partly crystallised Dy₂O₃ and 4H-SiC(0001), with two interfaces", "formula": "Dy36C120H24O66Si120", "method": "Quenched from the melt with the learned potential PET-MAD, and partly relaxed in r²SCAN (our DFT code) with the channel's inner planes held. The barriers use this stack's line-up, HSE06 edges for the channel, and dielectric-dependent PBE0 edges for the vibrating glass. The channel is two mirrored halves, whose backs are capped with hydrogen and face each other across a gap.", "check_against_measurements": {"summary": "Barriers for holes were compared with 18 photoemission values from three groups, mostly of simple oxides on GaN. A change of insulator within one group's values was 0.63 eV off, against 1.03 eV for predicting no change, but among the metal oxides alone it was hardly better than predicting no change. Barriers for electrons failed the same check (1.6 eV off, no better than no change), and oxynitrides, the interface's own dipole and the other properties are unchecked.", "properties": {"barrier for holes": {"bar": "missed, with an error in a change of 0.63 eV, where 0.5 was allowed and predicting no change gives 1.03", "least_change_taken_as_resolved": "0.65 eV"}}, "failed": {"barrier for electrons": "an error in a change of 1.63 eV, against a bar of 0.50 and 1.60 for predicting no change"}}, "known_limit": "Against 12 measured cases on GaN and SiC, ten of this method's conduction edges were within about 0.8 eV, as often high as low. MgO's was about 3 eV too low, and that of an oxide of Al and Ti 1.5 eV too high. So a change in the barrier for electrons between insulators was no better than predicting none. Where our DFT code holds a lanthanide's 4f shell in the core, it uses pslibrary's PAW files with an added f projector. That projector was set by agreement with VASP, so a repeat in VASP isn't wholly independent.", "caveats": ["The learned potential treated Dy as Y. DFT has Dy with its 4f shell in the core, so the edges leave out any 4f levels.", "By our own rule, a cell is partly crystallised if its cations' strongest Bragg peak is over half a perfect crystal's. Glassy ones have 0.15 to 0.4 of it, and some lie between.", "The hybrid's gaps of these glasses can miss those of real films by about 2 eV either way. Silica's is 9.9 eV against a measured 8.9 (Afanas'ev and Stesmans, 2000), and MgO's barriers on GaN are 2.3 eV for holes and 0.1 for electrons, against a measured 1.2 and 2.8 (Supardan and colleagues, 2019)."], "caution": "Some of these results are doubtful; see the notes after them.", "quench_ps": 13.8, "partly_crystallised": true, "strongest_bragg_peak_of_the_cations": 0.631, "barriers_ev": {"electrons": 0.29, "holes": 1.982}, "r2scan_gap_at_one_k_point_ev": 1.978, "largest_force_left_ev_angstrom": 0.142, "structure_from_learned_potential": {"lattice_angstrom": [[9.228, 5.328, 0.0], [-9.228, 5.328, 0.0], [0.0, 0.0, 45.282]], "sites_fractional": [["Si", 0.0021, 0.5019, 0.5976], ["Si", 0.1673, 0.8348, 0.6062], ["Si", 0.0036, 0.0081, 0.6052], ["Si", 0.1737, 0.338, 0.6055], ["Si", 0.3381, 0.6669, 0.6071], ["Si", 0.3349, 0.1692, 0.6062], ["Si", 0.504, 0.5034, 0.6055], ["Si", 0.6694, 0.8334, 0.6063], ["Si", 0.5001, 0.999, 0.6068], ["Si", 0.6669, 0.3384, 0.6069], ["Si", 0.8387, 0.676, 0.6053], ["Si", 0.8312, 0.1652, 0.6068], ["C", 0.1705, 0.6688, 0.5919], ["C", 0.3341, 0.9999, 0.5922], ["C", 0.1698, 0.1713, 0.5911], ["C", 0.337, 0.5031, 0.5914], ["C", 0.5013, 0.8338, 0.5922], ["C", 0.5022, 0.3359, 0.5915], ["C", 0.6702, 0.6685, 0.5912], ["C", 0.8345, 0.0025, 0.5915], ["C", 0.667, 0.1698, 0.593], ["C", 0.8353, 0.5042, 0.5921], ["C", 0.0044, 0.8397, 0.5915], ["C", 0.0011, 0.3332, 0.5923], ["Si", 0.1683, 0.6679, 0.5492], ["Si", 0.3335, 0.0001, 0.5502], ["Si", 0.1676, 0.1675, 0.5497], ["Si", 0.3346, 0.5007, 0.5498], ["Si", 0.5003, 0.8333, 0.5503], ["Si", 0.5, 0.3333, 0.55], ["Si", 0.6671, 0.6672, 0.5498], ["Si", 0.8329, 0.0, 0.55], ["Si", 0.6659, 0.1665, 0.5505], ["Si", 0.8325, 0.5004, 0.5491], ["Si", 0.0008, 0.8352, 0.5498], ["Si", 0.9999, 0.3323, 0.5492], ["C", 0.1667, 0.5, 0.5358], ["C", 0.3333, 0.8333, 0.5358], ["C", 0.1667, 1.0, 0.5358], ["C", 0.3333, 0.3333, 0.5358], ["C", 0.5, 0.6667, 0.5358], ["C", 0.5, 0.1667, 0.5358], ["C", 0.6667, 0.5, 0.5358], ["C", 0.8333, 0.8333, 0.5358], ["C", 0.6667, 1.0, 0.5358], ["C", 0.8333, 0.3333, 0.5358], ["C", 0.0, 0.6667, 0.5358], ["C", 0.0, 0.1667, 0.5358], ["Si", 0.1667, 0.5, 0.494], ["Si", 0.3333, 0.8333, 0.494], ["Si", 0.1667, 1.0, 0.494], ["Si", 0.3333, 0.3333, 0.494], ["Si", 0.5, 0.6667, 0.494], ["Si", 0.5, 0.1667, 0.494], ["Si", 0.6667, 0.5, 0.494], ["Si", 0.8333, 0.8333, 0.494], ["Si", 0.6667, 1.0, 0.494], ["Si", 0.8333, 0.3333, 0.494], ["Si", 0.0, 0.6667, 0.494], ["Si", 0.0, 0.1667, 0.494], ["C", 0.1667, 0.6667, 0.4801], ["C", 0.3333, 0.0, 0.4801], ["C", 0.1667, 0.1667, 0.4801], ["C", 0.3333, 0.5, 0.4801], ["C", 0.5, 0.8333, 0.4801], ["C", 0.5, 0.3333, 0.4801], ["C", 0.6667, 0.6667, 0.4801], ["C", 0.8333, 0.0, 0.4801], ["C", 0.6667, 0.1667, 0.4801], ["C", 0.8333, 0.5, 0.4801], ["C", 0.0, 0.8333, 0.4801], ["C", 0.0, 0.3333, 0.4801], ["Si", 0.1667, 0.6667, 0.4384], ["Si", 0.3333, 0.0, 0.4384], ["Si", 0.1667, 0.1667, 0.4384], ["Si", 0.3333, 0.5, 0.4384], ["Si", 0.5, 0.8333, 0.4384], ["Si", 0.5, 0.3333, 0.4384], ["Si", 0.6667, 0.6667, 0.4384], ["Si", 0.8333, 0.0, 0.4384], ["Si", 0.6667, 0.1667, 0.4384], ["Si", 0.8333, 0.5, 0.4384], ["Si", 0.0, 0.8333, 0.4384], ["Si", 0.0, 0.3333, 0.4384], ["C", 1.0, 0.5, 0.4246], ["C", 0.1667, 0.8333, 0.4246], ["C", 0.0, 0.0, 0.4246], ["C", 0.1667, 0.3333, 0.4246], ["C", 0.3333, 0.6667, 0.4246], ["C", 0.3333, 0.1667, 0.4246], ["C", 0.5, 0.5, 0.4246], ["C", 0.6667, 0.8333, 0.4246], ["C", 0.5, 1.0, 0.4246], ["C", 0.6667, 0.3333, 0.4246], ["C", 0.8333, 0.6667, 0.4246], ["C", 0.8333, 0.1667, 0.4246], ["Si", 1.0, 0.5, 0.3828], ["Si", 0.1667, 0.8333, 0.3828], ["Si", 0.0, 0.0, 0.3828], ["Si", 0.1667, 0.3333, 0.3828], ["Si", 0.3333, 0.6667, 0.3828], ["Si", 0.3333, 0.1667, 0.3828], ["Si", 0.5, 0.5, 0.3828], ["Si", 0.6667, 0.8333, 0.3828], ["Si", 0.5, 1.0, 0.3828], ["Si", 0.6667, 0.3333, 0.3828], ["Si", 0.8333, 0.6667, 0.3828], ["Si", 0.8333, 0.1667, 0.3828], ["C", 0.1667, 0.6667, 0.3688], ["C", 0.3333, 0.0, 0.3688], ["C", 0.1667, 0.1667, 0.3688], ["C", 0.3333, 0.5, 0.3688], ["C", 0.5, 0.8333, 0.3688], ["C", 0.5, 0.3333, 0.3688], ["C", 0.6667, 0.6667, 0.3688], ["C", 0.8333, 0.0, 0.3688], ["C", 0.6667, 0.1667, 0.3688], ["C", 0.8333, 0.5, 0.3688], ["C", 0.0, 0.8333, 0.3688], ["C", 0.0, 0.3333, 0.3688], ["H", 0.1667, 0.6667, 0.3452], ["H", 0.3333, 0.0, 0.3452], ["H", 0.1667, 0.1667, 0.3452], ["H", 0.3333, 0.5, 0.3452], ["H", 0.5, 0.8333, 0.3452], ["H", 0.5, 0.3333, 0.3452], ["H", 0.6667, 0.6667, 0.3452], ["H", 0.8333, 0.0, 0.3452], ["H", 0.6667, 0.1667, 0.3452], ["H", 0.8333, 0.5, 0.3452], ["H", 0.0, 0.8333, 0.3452], ["H", 0.0, 0.3333, 0.3452], ["Si", 0.9998, 0.5044, 0.9999], ["Si", 0.1669, 0.8371, 0.9983], ["Si", 0.0028, 0.0033, 0.9994], ["Si", 0.1638, 0.3341, 0.9988], ["Si", 0.3366, 0.6724, 0.999], ["Si", 0.334, 0.1743, 0.9978], ["Si", 0.5025, 0.5074, 0.9984], ["Si", 0.6659, 0.8369, 0.9998], ["Si", 0.4978, 0.0036, 0.9998], ["Si", 0.6673, 0.3391, 0.9995], ["Si", 0.836, 0.6709, 0.9998], ["Si", 0.8329, 0.1694, 0.0082], ["C", 0.1679, 0.67, 0.0132], ["C", 0.3329, 0.0055, 0.0127], ["C", 0.1677, 0.1708, 0.0134], ["C", 0.3325, 0.5025, 0.0127], ["C", 0.5011, 0.8385, 0.0138], ["C", 0.5009, 0.3386, 0.0129], ["C", 0.6685, 0.6718, 0.0135], ["C", 0.834, 0.0024, 0.0139], ["C", 0.6656, 0.1701, 0.0138], ["C", 0.8336, 0.5028, 0.014], ["C", 0.0015, 0.8364, 0.0138], ["C", 0.9998, 0.3371, 0.014], ["Si", 0.167, 0.6678, 0.0551], ["Si", 0.3325, 0.0007, 0.0549], ["Si", 0.1678, 0.1674, 0.0551], ["Si", 0.3335, 0.5003, 0.0548], ["Si", 0.4995, 0.8335, 0.0555], ["Si", 0.4998, 0.3345, 0.055], ["Si", 0.6666, 0.667, 0.0553], ["Si", 0.8335, 0.9994, 0.0564], ["Si", 0.6656, 0.1672, 0.0564], ["Si", 0.8333, 0.5011, 0.0555], ["Si", 0.0008, 0.8338, 0.0553], ["Si", 0.001, 0.3348, 0.0565], ["C", 0.1667, 0.5, 0.0694], ["C", 0.3333, 0.8333, 0.0694], ["C", 0.1667, 1.0, 0.0694], ["C", 0.3333, 0.3333, 0.0694], ["C", 0.5, 0.6667, 0.0694], ["C", 0.5, 0.1667, 0.0694], ["C", 0.6667, 0.5, 0.0694], ["C", 0.8333, 0.8333, 0.0694], ["C", 0.6667, 1.0, 0.0694], ["C", 0.8333, 0.3333, 0.0694], ["C", 0.0, 0.6667, 0.0694], ["C", 0.0, 0.1667, 0.0694], ["Si", 0.1667, 0.5, 0.1112], ["Si", 0.3333, 0.8333, 0.1112], ["Si", 0.1667, 1.0, 0.1112], ["Si", 0.3333, 0.3333, 0.1112], ["Si", 0.5, 0.6667, 0.1112], ["Si", 0.5, 0.1667, 0.1112], ["Si", 0.6667, 0.5, 0.1112], ["Si", 0.8333, 0.8333, 0.1112], ["Si", 0.6667, 1.0, 0.1112], ["Si", 0.8333, 0.3333, 0.1112], ["Si", 0.0, 0.6667, 0.1112], ["Si", 0.0, 0.1667, 0.1112], ["C", 0.1667, 0.6667, 0.1251], ["C", 0.3333, 0.0, 0.1251], ["C", 0.1667, 0.1667, 0.1251], ["C", 0.3333, 0.5, 0.1251], ["C", 0.5, 0.8333, 0.1251], ["C", 0.5, 0.3333, 0.1251], ["C", 0.6667, 0.6667, 0.1251], ["C", 0.8333, 0.0, 0.1251], ["C", 0.6667, 0.1667, 0.1251], ["C", 0.8333, 0.5, 0.1251], ["C", 0.0, 0.8333, 0.1251], ["C", 0.0, 0.3333, 0.1251], ["Si", 0.1667, 0.6667, 0.1668], ["Si", 0.3333, 0.0, 0.1668], ["Si", 0.1667, 0.1667, 0.1668], ["Si", 0.3333, 0.5, 0.1668], ["Si", 0.5, 0.8333, 0.1668], ["Si", 0.5, 0.3333, 0.1668], ["Si", 0.6667, 0.6667, 0.1668], ["Si", 0.8333, 0.0, 0.1668], ["Si", 0.6667, 0.1667, 0.1668], ["Si", 0.8333, 0.5, 0.1668], ["Si", 0.0, 0.8333, 0.1668], ["Si", 0.0, 0.3333, 0.1668], ["C", 1.0, 0.5, 0.1806], ["C", 0.1667, 0.8333, 0.1806], ["C", 0.0, 0.0, 0.1806], ["C", 0.1667, 0.3333, 0.1806], ["C", 0.3333, 0.6667, 0.1806], ["C", 0.3333, 0.1667, 0.1806], ["C", 0.5, 0.5, 0.1806], ["C", 0.6667, 0.8333, 0.1806], ["C", 0.5, 1.0, 0.1806], ["C", 0.6667, 0.3333, 0.1806], ["C", 0.8333, 0.6667, 0.1806], ["C", 0.8333, 0.1667, 0.1806], ["Si", 1.0, 0.5, 0.2224], ["Si", 0.1667, 0.8333, 0.2224], ["Si", 0.0, 0.0, 0.2224], ["Si", 0.1667, 0.3333, 0.2224], ["Si", 0.3333, 0.6667, 0.2224], ["Si", 0.3333, 0.1667, 0.2224], ["Si", 0.5, 0.5, 0.2224], ["Si", 0.6667, 0.8333, 0.2224], ["Si", 0.5, 1.0, 0.2224], ["Si", 0.6667, 0.3333, 0.2224], ["Si", 0.8333, 0.6667, 0.2224], ["Si", 0.8333, 0.1667, 0.2224], ["C", 0.1667, 0.6667, 0.2363], ["C", 0.3333, 0.0, 0.2363], ["C", 0.1667, 0.1667, 0.2363], ["C", 0.3333, 0.5, 0.2363], ["C", 0.5, 0.8333, 0.2363], ["C", 0.5, 0.3333, 0.2363], ["C", 0.6667, 0.6667, 0.2363], ["C", 0.8333, 0.0, 0.2363], ["C", 0.6667, 0.1667, 0.2363], ["C", 0.8333, 0.5, 0.2363], ["C", 0.0, 0.8333, 0.2363], ["C", 0.0, 0.3333, 0.2363], ["H", 0.1667, 0.6667, 0.26], ["H", 0.3333, 0.0, 0.26], ["H", 0.1667, 0.1667, 0.26], ["H", 0.3333, 0.5, 0.26], ["H", 0.5, 0.8333, 0.26], ["H", 0.5, 0.3333, 0.26], ["H", 0.6667, 0.6667, 0.26], ["H", 0.8333, 0.0, 0.26], ["H", 0.6667, 0.1667, 0.26], ["H", 0.8333, 0.5, 0.26], ["H", 0.0, 0.8333, 0.26], ["H", 0.0, 0.3333, 0.26], ["O", 0.189, 0.2688, 0.7062], ["O", 0.4767, 0.5814, 0.8372], ["O", 0.3298, 0.6579, 0.643], ["Dy", 0.9982, 0.6984, 0.859], ["Dy", 0.5043, 0.1717, 0.9305], ["O", 0.2425, 0.6569, 0.7527], ["O", 0.6493, 0.9862, 0.7518], ["O", 0.4904, 0.2131, 0.7503], ["O", 0.5762, 0.743, 0.8974], ["O", 0.8102, 0.4711, 0.8509], ["O", 0.2157, 0.6908, 0.85], ["O", 0.3593, 0.4294, 0.757], ["O", 0.5925, 0.9715, 0.8483], ["Dy", 0.3505, 0.6038, 0.8748], ["O", 0.8142, 0.9752, 0.8042], ["O", 0.1448, 0.3291, 0.9633], ["O", 0.2314, 0.9633, 0.6975], ["O", 0.1973, 0.1883, 0.8197], ["Dy", 0.9477, 0.7129, 0.748], ["Dy", 0.0188, 0.8663, 0.6717], ["O", 0.5159, 0.3528, 0.6985], ["Dy", 0.0133, 0.1872, 0.6721], ["Dy", 0.5041, 0.1788, 0.6706], ["O", 0.836, 0.1627, 0.6428], ["O", 0.1479, 0.1731, 0.9092], ["Dy", 0.0896, 0.9498, 0.9278], ["O", 0.0097, 0.6945, 0.9076], ["O", 0.9465, 0.2281, 0.7575], ["Dy", 0.2675, 0.1742, 0.8696], ["Dy", 0.4766, 0.7424, 0.7395], ["Dy", 0.9922, 0.2497, 0.9107], ["Dy", 0.9675, 0.2128, 0.8124], ["Dy", 0.3745, 0.9358, 0.8674], ["Dy", 0.6836, 0.5546, 0.674], ["O", 0.3416, 0.7777, 0.9024], ["O", 0.0838, 0.9738, 0.7574], ["O", 0.1552, 0.9346, 0.852], ["O", 0.0153, 0.6982, 0.7991], ["O", 0.7895, 0.7306, 0.8476], ["O", 0.3812, 0.4058, 0.8841], ["O", 0.6043, 0.4812, 0.7986], ["Dy", 0.1545, 0.4218, 0.7422], ["O", 0.8371, 0.6647, 0.9638], ["O", 0.6676, 0.8438, 0.9639], ["Dy", 0.3519, 0.4107, 0.8046], ["O", 0.5019, 0.9969, 0.6432], ["O", 0.157, 0.4371, 0.8014], ["O", 0.5053, 0.2341, 0.8618], ["Dy", 0.2657, 0.7543, 0.6789], ["O", 0.1564, 0.8154, 0.6421], ["Dy", 0.7177, 0.2235, 0.8647], ["Dy", 0.7645, 0.9102, 0.8676], ["O", 0.5083, 0.5113, 0.6415], ["O", 0.1987, 0.536, 0.698], ["O", 0.7989, 0.4664, 0.7527], ["Dy", 0.586, 0.9914, 0.8007], ["O", 0.3386, 0.188, 0.9614], ["Dy", 0.663, 0.9687, 0.6752], ["O", 0.1758, 0.3426, 0.6414], ["O", 0.6696, 0.3585, 0.6429], ["O", 0.352, 0.935, 0.8064], ["Dy", 0.2418, 0.6834, 0.8007], ["O", 0.5061, 0.0187, 0.9638], ["O", 0.8326, 0.3193, 0.9068], ["O", 0.8902, 0.6879, 0.7019], ["O", 0.9095, 0.1672, 0.8631], ["O", 0.1663, 0.8355, 0.9623], ["O", 0.8723, 0.9971, 0.6997], ["Dy", 0.5271, 0.8747, 0.9311], ["O", 0.3073, 0.0417, 0.9039], ["O", 0.7592, 0.7365, 0.7591], ["O", 0.3497, 0.6906, 0.963], ["Dy", 0.171, 0.6553, 0.9333], ["O", 0.4868, 0.7532, 0.7906], ["Dy", 0.8651, 0.9935, 0.7492], ["Dy", 0.3462, 0.4755, 0.6769], ["O", 0.6825, 0.1711, 0.696], ["O", 0.9973, 0.499, 0.9641], ["Dy", 0.8312, 0.4891, 0.9317], ["Dy", 0.1686, 0.9688, 0.8044], ["Dy", 0.6038, 0.4879, 0.8637], ["O", 0.3378, 0.17, 0.6416], ["O", 0.6733, 0.8315, 0.6417], ["Dy", 0.709, 0.7095, 0.9316], ["O", 0.0114, 0.0221, 0.6415], ["O", 0.1817, 0.4682, 0.9094], ["O", 0.5061, 0.5195, 0.9624], ["O", 0.6676, 0.3312, 0.9637], ["Dy", 0.7976, 0.4583, 0.8023], ["Dy", 0.6736, 0.7234, 0.8052], ["Dy", 0.2765, 0.1363, 0.728], ["O", 0.8751, 0.9022, 0.9066], ["Dy", 0.5754, 0.4636, 0.7438], ["O", 0.5431, 0.6111, 0.7082], ["Dy", 0.3206, 0.3757, 0.9329], ["Dy", 0.7009, 0.2158, 0.7405], ["O", 0.4655, 0.8477, 0.7002], ["O", 0.8493, 0.6864, 0.6411], ["O", 0.7652, 0.2373, 0.8093], ["O", 0.9956, 0.0006, 0.9644], ["O", 0.5813, 0.0586, 0.9025], ["O", 0.6587, 0.5022, 0.91]]}, "structure_after_r2scan": {"lattice_angstrom": [[9.228, 5.328, 0.0], [-9.228, 5.328, 0.0], [0.0, 0.0, 45.282]], "sites_fractional": [["Si", 0.0012, 0.5, 0.5978], ["Si", 0.1656, 0.8328, 0.6063], ["Si", 0.0032, 0.0037, 0.6047], ["Si", 0.1743, 0.3365, 0.6064], ["Si", 0.3376, 0.6648, 0.6065], ["Si", 0.3353, 0.1683, 0.6064], ["Si", 0.5066, 0.502, 0.6066], ["Si", 0.6683, 0.8327, 0.6062], ["Si", 0.4995, 0.9981, 0.6066], ["Si", 0.6652, 0.3306, 0.6066], ["Si", 0.8372, 0.6735, 0.6052], ["Si", 0.8313, 0.1625, 0.6068], ["C", 0.1698, 0.6672, 0.5918], ["C", 0.3332, 0.9987, 0.5924], ["C", 0.1696, 0.1696, 0.5914], ["C", 0.3382, 0.5009, 0.592], ["C", 0.5004, 0.8328, 0.592], ["C", 0.5026, 0.3342, 0.5917], ["C", 0.6694, 0.6675, 0.5913], ["C", 0.8348, 0.0005, 0.5914], ["C", 0.6673, 0.1659, 0.5924], ["C", 0.8335, 0.5008, 0.5922], ["C", 0.0032, 0.8362, 0.5912], ["C", 0.0015, 0.3319, 0.5927], ["Si", 0.1681, 0.6676, 0.5491], ["Si", 0.3331, 0.9999, 0.5504], ["Si", 0.1678, 0.1675, 0.55], ["Si", 0.3351, 0.5, 0.5502], ["Si", 0.5001, 0.8331, 0.5503], ["Si", 0.5001, 0.3332, 0.5502], ["Si", 0.6669, 0.667, 0.55], ["Si", 0.8329, 0.9997, 0.55], ["Si", 0.6659, 0.1657, 0.5504], ["Si", 0.8323, 0.4999, 0.5492], ["Si", 0.0006, 0.8346, 0.5497], ["Si", 0.0001, 0.332, 0.5494], ["C", 0.1667, 0.5, 0.5358], ["C", 0.3333, 0.8333, 0.5358], ["C", 0.1667, 1.0, 0.5358], ["C", 0.3333, 0.3333, 0.5358], ["C", 0.5, 0.6667, 0.5358], ["C", 0.5, 0.1667, 0.5358], ["C", 0.6667, 0.5, 0.5358], ["C", 0.8333, 0.8333, 0.5358], ["C", 0.6667, 1.0, 0.5358], ["C", 0.8333, 0.3333, 0.5358], ["C", 0.0, 0.6667, 0.5358], ["C", 0.0, 0.1667, 0.5358], ["Si", 0.1667, 0.5, 0.494], ["Si", 0.3333, 0.8333, 0.494], ["Si", 0.1667, 1.0, 0.494], ["Si", 0.3333, 0.3333, 0.494], ["Si", 0.5, 0.6667, 0.494], ["Si", 0.5, 0.1667, 0.494], ["Si", 0.6667, 0.5, 0.494], ["Si", 0.8333, 0.8333, 0.494], ["Si", 0.6667, 1.0, 0.494], ["Si", 0.8333, 0.3333, 0.494], ["Si", 0.0, 0.6667, 0.494], ["Si", 0.0, 0.1667, 0.494], ["C", 0.1667, 0.6667, 0.4801], ["C", 0.3333, 0.0, 0.4801], ["C", 0.1667, 0.1667, 0.4801], ["C", 0.3333, 0.5, 0.4801], ["C", 0.5, 0.8333, 0.4801], ["C", 0.5, 0.3333, 0.4801], ["C", 0.6667, 0.6667, 0.4801], ["C", 0.8333, 0.0, 0.4801], ["C", 0.6667, 0.1667, 0.4801], ["C", 0.8333, 0.5, 0.4801], ["C", 0.0, 0.8333, 0.4801], ["C", 0.0, 0.3333, 0.4801], ["Si", 0.1667, 0.6667, 0.4384], ["Si", 0.3333, 0.0, 0.4384], ["Si", 0.1667, 0.1667, 0.4384], ["Si", 0.3333, 0.5, 0.4384], ["Si", 0.5, 0.8333, 0.4384], ["Si", 0.5, 0.3333, 0.4384], ["Si", 0.6667, 0.6667, 0.4384], ["Si", 0.8333, 0.0, 0.4384], ["Si", 0.6667, 0.1667, 0.4384], ["Si", 0.8333, 0.5, 0.4384], ["Si", 0.0, 0.8333, 0.4384], ["Si", 0.0, 0.3333, 0.4384], ["C", 1.0, 0.5, 0.4246], ["C", 0.1667, 0.8333, 0.4246], ["C", 0.0, 0.0, 0.4246], ["C", 0.1667, 0.3333, 0.4246], ["C", 0.3333, 0.6667, 0.4246], ["C", 0.3333, 0.1667, 0.4246], ["C", 0.5, 0.5, 0.4246], ["C", 0.6667, 0.8333, 0.4246], ["C", 0.5, 1.0, 0.4246], ["C", 0.6667, 0.3333, 0.4246], ["C", 0.8333, 0.6667, 0.4246], ["C", 0.8333, 0.1667, 0.4246], ["Si", 1.0, 0.5, 0.3828], ["Si", 0.1667, 0.8333, 0.3828], ["Si", 0.0, 0.0, 0.3828], ["Si", 0.1667, 0.3333, 0.3828], ["Si", 0.3333, 0.6667, 0.3828], ["Si", 0.3333, 0.1667, 0.3828], ["Si", 0.5, 0.5, 0.3828], ["Si", 0.6667, 0.8333, 0.3828], ["Si", 0.5, 1.0, 0.3828], ["Si", 0.6667, 0.3333, 0.3828], ["Si", 0.8333, 0.6667, 0.3828], ["Si", 0.8333, 0.1667, 0.3828], ["C", 0.1667, 0.6667, 0.3688], ["C", 0.3333, 0.0, 0.3688], ["C", 0.1667, 0.1667, 0.3688], ["C", 0.3333, 0.5, 0.3688], ["C", 0.5, 0.8333, 0.3688], ["C", 0.5, 0.3333, 0.3688], ["C", 0.6667, 0.6667, 0.3688], ["C", 0.8333, 0.0, 0.3688], ["C", 0.6667, 0.1667, 0.3688], ["C", 0.8333, 0.5, 0.3688], ["C", 0.0, 0.8333, 0.3688], ["C", 0.0, 0.3333, 0.3688], ["H", 0.1667, 0.6667, 0.3452], ["H", 0.3333, 0.0, 0.3452], ["H", 0.1667, 0.1667, 0.3452], ["H", 0.3333, 0.5, 0.3452], ["H", 0.5, 0.8333, 0.3452], ["H", 0.5, 0.3333, 0.3452], ["H", 0.6667, 0.6667, 0.3452], ["H", 0.8333, 0.0, 0.3452], ["H", 0.6667, 0.1667, 0.3452], ["H", 0.8333, 0.5, 0.3452], ["H", 0.0, 0.8333, 0.3452], ["H", 0.0, 0.3333, 0.3452], ["Si", 0.9954, 0.4973, 0.0002], ["Si", 0.1639, 0.8306, 0.9979], ["Si", 0.0008, 0.999, 0.9989], ["Si", 0.1621, 0.3299, 0.9992], ["Si", 0.3336, 0.6671, 0.9992], ["Si", 0.3319, 0.1684, 0.9979], ["Si", 0.4977, 0.5006, 0.9984], ["Si", 0.6638, 0.8313, 0.9991], ["Si", 0.4967, 0.9985, 0.9994], ["Si", 0.6639, 0.3329, 0.9997], ["Si", 0.8334, 0.6653, 0.999], ["Si", 0.8313, 0.1653, 0.008], ["C", 0.1649, 0.6646, 0.013], ["C", 0.331, 0.9999, 0.0124], ["C", 0.1658, 0.1661, 0.0133], ["C", 0.3304, 0.4987, 0.013], ["C", 0.4994, 0.8339, 0.0135], ["C", 0.4982, 0.3337, 0.0131], ["C", 0.6659, 0.6664, 0.0129], ["C", 0.8318, 0.9979, 0.0134], ["C", 0.6636, 0.1653, 0.0139], ["C", 0.8306, 0.4982, 0.0139], ["C", 0.9991, 0.8319, 0.0133], ["C", 0.9981, 0.3326, 0.0145], ["Si", 0.1663, 0.6667, 0.0549], ["Si", 0.3321, 0.9996, 0.0546], ["Si", 0.1675, 0.1665, 0.055], ["Si", 0.3331, 0.4996, 0.0549], ["Si", 0.4993, 0.8329, 0.0552], ["Si", 0.4994, 0.3339, 0.0549], ["Si", 0.6661, 0.6661, 0.0549], ["Si", 0.8331, 0.9988, 0.0561], ["Si", 0.6655, 0.1664, 0.0564], ["Si", 0.8327, 0.5004, 0.0554], ["Si", 0.0004, 0.833, 0.0549], ["Si", 0.0005, 0.3339, 0.0565], ["C", 0.1667, 0.5, 0.0694], ["C", 0.3333, 0.8333, 0.0694], ["C", 0.1667, 1.0, 0.0694], ["C", 0.3333, 0.3333, 0.0694], ["C", 0.5, 0.6667, 0.0694], ["C", 0.5, 0.1667, 0.0694], ["C", 0.6667, 0.5, 0.0694], ["C", 0.8333, 0.8333, 0.0694], ["C", 0.6667, 1.0, 0.0694], ["C", 0.8333, 0.3333, 0.0694], ["C", 0.0, 0.6667, 0.0694], ["C", 0.0, 0.1667, 0.0694], ["Si", 0.1667, 0.5, 0.1112], ["Si", 0.3333, 0.8333, 0.1112], ["Si", 0.1667, 1.0, 0.1112], ["Si", 0.3333, 0.3333, 0.1112], ["Si", 0.5, 0.6667, 0.1112], ["Si", 0.5, 0.1667, 0.1112], ["Si", 0.6667, 0.5, 0.1112], ["Si", 0.8333, 0.8333, 0.1112], ["Si", 0.6667, 1.0, 0.1112], ["Si", 0.8333, 0.3333, 0.1112], ["Si", 0.0, 0.6667, 0.1112], ["Si", 0.0, 0.1667, 0.1112], ["C", 0.1667, 0.6667, 0.1251], ["C", 0.3333, 0.0, 0.1251], ["C", 0.1667, 0.1667, 0.1251], ["C", 0.3333, 0.5, 0.1251], ["C", 0.5, 0.8333, 0.1251], ["C", 0.5, 0.3333, 0.1251], ["C", 0.6667, 0.6667, 0.1251], ["C", 0.8333, 0.0, 0.1251], ["C", 0.6667, 0.1667, 0.1251], ["C", 0.8333, 0.5, 0.1251], ["C", 0.0, 0.8333, 0.1251], ["C", 0.0, 0.3333, 0.1251], ["Si", 0.1667, 0.6667, 0.1668], ["Si", 0.3333, 0.0, 0.1668], ["Si", 0.1667, 0.1667, 0.1668], ["Si", 0.3333, 0.5, 0.1668], ["Si", 0.5, 0.8333, 0.1668], ["Si", 0.5, 0.3333, 0.1668], ["Si", 0.6667, 0.6667, 0.1668], ["Si", 0.8333, 0.0, 0.1668], ["Si", 0.6667, 0.1667, 0.1668], ["Si", 0.8333, 0.5, 0.1668], ["Si", 0.0, 0.8333, 0.1668], ["Si", 0.0, 0.3333, 0.1668], ["C", 1.0, 0.5, 0.1806], ["C", 0.1667, 0.8333, 0.1806], ["C", 0.0, 0.0, 0.1806], ["C", 0.1667, 0.3333, 0.1806], ["C", 0.3333, 0.6667, 0.1806], ["C", 0.3333, 0.1667, 0.1806], ["C", 0.5, 0.5, 0.1806], ["C", 0.6667, 0.8333, 0.1806], ["C", 0.5, 1.0, 0.1806], ["C", 0.6667, 0.3333, 0.1806], ["C", 0.8333, 0.6667, 0.1806], ["C", 0.8333, 0.1667, 0.1806], ["Si", 1.0, 0.5, 0.2224], ["Si", 0.1667, 0.8333, 0.2224], ["Si", 0.0, 0.0, 0.2224], ["Si", 0.1667, 0.3333, 0.2224], ["Si", 0.3333, 0.6667, 0.2224], ["Si", 0.3333, 0.1667, 0.2224], ["Si", 0.5, 0.5, 0.2224], ["Si", 0.6667, 0.8333, 0.2224], ["Si", 0.5, 1.0, 0.2224], ["Si", 0.6667, 0.3333, 0.2224], ["Si", 0.8333, 0.6667, 0.2224], ["Si", 0.8333, 0.1667, 0.2224], ["C", 0.1667, 0.6667, 0.2363], ["C", 0.3333, 0.0, 0.2363], ["C", 0.1667, 0.1667, 0.2363], ["C", 0.3333, 0.5, 0.2363], ["C", 0.5, 0.8333, 0.2363], ["C", 0.5, 0.3333, 0.2363], ["C", 0.6667, 0.6667, 0.2363], ["C", 0.8333, 0.0, 0.2363], ["C", 0.6667, 0.1667, 0.2363], ["C", 0.8333, 0.5, 0.2363], ["C", 0.0, 0.8333, 0.2363], ["C", 0.0, 0.3333, 0.2363], ["H", 0.1667, 0.6667, 0.26], ["H", 0.3333, 0.0, 0.26], ["H", 0.1667, 0.1667, 0.26], ["H", 0.3333, 0.5, 0.26], ["H", 0.5, 0.8333, 0.26], ["H", 0.5, 0.3333, 0.26], ["H", 0.6667, 0.6667, 0.26], ["H", 0.8333, 0.0, 0.26], ["H", 0.6667, 0.1667, 0.26], ["H", 0.8333, 0.5, 0.26], ["H", 0.0, 0.8333, 0.26], ["H", 0.0, 0.3333, 0.26], ["O", 0.1758, 0.2629, 0.7061], ["O", 0.4551, 0.5491, 0.836], ["O", 0.3277, 0.654, 0.6424], ["Dy", 0.9818, 0.6607, 0.8587], ["Dy", 0.4977, 0.1578, 0.9301], ["O", 0.1637, 0.6202, 0.7547], ["O", 0.6367, 0.9578, 0.7503], ["O", 0.4717, 0.1831, 0.7449], ["O", 0.5587, 0.714, 0.8971], ["O", 0.7879, 0.4327, 0.8513], ["O", 0.1941, 0.6528, 0.8507], ["O", 0.3278, 0.3549, 0.7577], ["O", 0.5714, 0.9359, 0.848], ["Dy", 0.3359, 0.5761, 0.8749], ["O", 0.7837, 0.9327, 0.8048], ["O", 0.1451, 0.3252, 0.9637], ["O", 0.2283, 0.9819, 0.6956], ["O", 0.1689, 0.145, 0.8201], ["Dy", 0.9587, 0.6665, 0.7484], ["Dy", 0.0061, 0.8547, 0.6737], ["O", 0.5025, 0.3545, 0.6964], ["Dy", 0.012, 0.1701, 0.6706], ["Dy", 0.4601, 0.1391, 0.6755], ["O", 0.8357, 0.1576, 0.6429], ["O", 0.1294, 0.1442, 0.9094], ["Dy", 0.069, 0.9191, 0.9279], ["O", 0.997, 0.6641, 0.9075], ["O", 0.9559, 0.1751, 0.7597], ["Dy", 0.2468, 0.1398, 0.87], ["Dy", 0.4318, 0.7266, 0.7358], ["Dy", 0.9777, 0.2249, 0.9087], ["Dy", 0.9497, 0.1712, 0.8102], ["Dy", 0.3576, 0.9077, 0.8679], ["Dy", 0.6998, 0.5103, 0.6712], ["O", 0.3288, 0.7519, 0.9023], ["O", 0.0697, 0.9312, 0.7578], ["O", 0.1368, 0.8986, 0.8532], ["O", 0.9961, 0.6598, 0.803], ["O", 0.7644, 0.6912, 0.8466], ["O", 0.3611, 0.3737, 0.8832], ["O", 0.5801, 0.4424, 0.7976], ["Dy", 0.1415, 0.3879, 0.7451], ["O", 0.833, 0.6549, 0.9629], ["O", 0.6634, 0.8317, 0.963], ["Dy", 0.3321, 0.3647, 0.8055], ["O", 0.4998, 0.9981, 0.643], ["O", 0.1463, 0.402, 0.7986], ["O", 0.4832, 0.2018, 0.8597], ["Dy", 0.2531, 0.7346, 0.6766], ["O", 0.1511, 0.8125, 0.6423], ["Dy", 0.699, 0.1892, 0.8643], ["Dy", 0.7455, 0.8735, 0.8669], ["O", 0.5201, 0.5084, 0.6428], ["O", 0.2453, 0.5571, 0.704], ["O", 0.7834, 0.4288, 0.753], ["Dy", 0.5682, 0.9546, 0.8003], ["O", 0.3368, 0.1794, 0.9614], ["Dy", 0.6561, 0.9696, 0.6743], ["O", 0.176, 0.3401, 0.6425], ["O", 0.6681, 0.337, 0.6426], ["O", 0.3327, 0.8983, 0.8062], ["Dy", 0.2217, 0.646, 0.8017], ["O", 0.5046, 0.0087, 0.9632], ["O", 0.8087, 0.2861, 0.9074], ["O", 0.9072, 0.656, 0.7009], ["O", 0.8888, 0.1345, 0.8631], ["O", 0.1599, 0.8208, 0.9619], ["O", 0.8745, 0.9704, 0.6986], ["Dy", 0.5145, 0.8549, 0.9311], ["O", 0.2934, 0.0189, 0.9046], ["O", 0.7609, 0.6941, 0.761], ["O", 0.3438, 0.6817, 0.9631], ["Dy", 0.1603, 0.6324, 0.9338], ["O", 0.4577, 0.715, 0.7866], ["Dy", 0.8417, 0.9396, 0.7479], ["Dy", 0.3591, 0.458, 0.6799], ["O", 0.6749, 0.1705, 0.6956], ["O", 0.9858, 0.4831, 0.9643], ["Dy", 0.8203, 0.4658, 0.9313], ["Dy", 0.1441, 0.9239, 0.8052], ["Dy", 0.5841, 0.4543, 0.8639], ["O", 0.339, 0.1719, 0.6417], ["O", 0.6683, 0.8338, 0.6415], ["Dy", 0.6859, 0.6776, 0.932], ["O", 0.0105, 0.0101, 0.6409], ["O", 0.1647, 0.4421, 0.9086], ["O", 0.4939, 0.5055, 0.9622], ["O", 0.6599, 0.3183, 0.964], ["Dy", 0.7762, 0.4249, 0.8027], ["Dy", 0.6502, 0.6849, 0.8042], ["Dy", 0.248, 0.123, 0.7325], ["O", 0.8563, 0.8636, 0.9058], ["Dy", 0.5652, 0.4496, 0.7438], ["O", 0.5221, 0.6033, 0.7168], ["Dy", 0.3074, 0.347, 0.933], ["Dy", 0.6745, 0.1848, 0.7408], ["O", 0.4492, 0.8643, 0.6986], ["O", 0.8459, 0.6802, 0.6411], ["O", 0.7475, 0.2024, 0.8072], ["O", 0.9938, 0.9951, 0.9638], ["O", 0.5601, 0.0327, 0.9013], ["O", 0.6337, 0.4632, 0.9108]]}, "definitions": "The barrier for holes is the channel's valence edge less the insulator's, and that for electrons is the insulator's conduction edge less the channel's. By our own rule, the glass's valence edge passes over one filled level for every 20 anions, which in oxides usually puts it 0.2 to 0.7 eV under the highest, and with nitrogen can put it further. Its conduction edge passes over up to as many empty levels that are spread over fewer than ten atoms.", "notes_on_the_results": {"caveats": ["Half or more of this design's stacks partly crystallised, so its mean barriers aren't those of a wholly amorphous insulator."]}, "run_times": ["r²SCAN and HSE06 on the channel's crystal in our DFT code (8 atoms): 8 s on 16 vCPUs (Intel Xeon).", "melt, quench and vibrations of the glass with PET-MAD, 6 runs (95 atoms): 777 to 1,627 s each on 4 vCPUs (Intel Xeon).", "r²SCAN relaxation of the glass in our DFT code, 6 runs (95 atoms): 201 to 545 s each on 16 vCPUs (AMD EPYC, Intel Xeon).", "levels of the glass in our DFT code, once with HSE06 and twice with dielectric-dependent PBE0, 6 runs (95 atoms): 200 to 329 s each on 16 vCPUs (AMD EPYC).", "melt and quench of the insulator on the channel with PET-MAD, 10 runs (270 atoms): 883 to 2,209 s each on 16 vCPUs (AMD EPYC, Intel Xeon).", "r²SCAN relaxation of the stack in our DFT code, 10 runs (366 atoms): 248 to 1,068 s each on 16 vCPUs (AMD EPYC, Intel Xeon)."]}